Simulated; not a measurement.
{"material": "amorphous SiO₂/largely crystalline HfO₂ with an oxide layer of 50% Ga and 50% V", "family": "dipole layers between amorphous silica and largely crystalline hafnia", "design": {"dopant": "V", "codopant": "Ga", "share": 50}, "added_cations_1e14_per_cm2": {"Ga": 3.63, "V": 3.63}, "method": "Learned potentials made this structure. NEP89 quenched the two films, and PET-MAD relaxed them, and then, with every mass set to 25 u, melted the middle of the stack at 5000 K, held it at 3200 K for 4.5 ps, cooled it to 1400 K in 9 ps and then to 100 K, and relaxed it. r²SCAN at 500 eV (PAW, Γ point, dipole correction) then relaxed it for up to 12 steps, towards 0.12 eV/Å. Atoms tagged 0 stayed where the potentials put them, and those tagged 2 moved as one body. The undoped stacks' and crystalline oxides' values were calculated beforehand in the DFT code, with the same PAW files. A threshold shift is the vacuum step of a blank, which is the same stack with a layer of HfO₂, less this stack's.", "check_against_measurements": "This method missed its check: for six elements, differences between mean shifts were 0.32 V off, where 0.25 was allowed and predicting no change gives 0.44. That supports a large change's direction, and not its size. The other quantities are unchecked. No measured shift was compared for Ga. No measured shift was compared for V.", "limits": "There is no silicon channel, gate metal or fixed charge, and the layer was put at the interface by hand. The potentials have no explicit long-range electrostatics. PET-MAD's energies favour large dipoles more than r²SCAN's do, so it probably exaggerates differences between layers. The slab's free faces can set its gap. The melt's height is fixed by an assumed volume for each oxide, which the added thickness mostly repeats.", "note": "This is one small glass. Its step scatters from glass to glass by 0.6 to 1.2 V, depending on the layer, so only the mean of many is a prediction. A state's shares are as the DFT code divides it among the atoms, and another division would give other shares.", "zero_of_the_shifts": "The blank only adds HfO₂ to HfO₂, which should shift nothing, yet its vacuum step lies 0.26 ± 0.05 V from that of the stack with no layer, for an unknown cause. So the zero of these shifts is unsure by about that much, and those from the blank were mostly more negative than the measured ones. This layer's mean shift is negative from the blank and positive from the stack with no layer, so the calculation doesn't show which way it moves a threshold.", "threshold_shift_of_all_cells_V": {"mean": -0.063, "standard_error": 0.073, "cells": 124, "mean_from_the_stack_with_no_layer": 0.216}, "r2SCAN": {"vacuum_step_hafnia_less_silica_eV": -2.851, "slab_gap_eV": 1.241, "highest_filled_state_shares": {"O": 0.96, "Si": 0.03, "Hf": 0.0, "Ga": 0.01, "V": 0.0}, "lowest_empty_state_shares": {"O": 0.25, "Si": 0.0, "Hf": 0.03, "Ga": 0.0, "V": 0.72}, "threshold_shift_V": 1.468, "largest_force_left_eV_per_angstrom": 0.088, "dopants": {"Ga": {"effective_coordination_number": 4.16, "oxygen_bond_angstrom": 1.86, "share_of_its_oxygens_on_Si": 0.31, "share_of_its_oxygens_on_Hf": 0.56}, "V": {"effective_coordination_number": 3.89, "oxygen_bond_angstrom": 1.722, "share_of_its_oxygens_on_Si": 0.12, "share_of_its_oxygens_on_Hf": 0.69}}, "Si_O_Si_bridges": 43, "oxygens_on_one_Si": 10, "O_O_bonds": 0}, "structure_from_the_learned_potentials": {"cell_angstrom": [10.5, 10.5, 29.0], "elements": "O O O O O O O O Si O Si O O O Si O Si O O Si O Si O O Si Si Si O O O Si O O O Si O Si O O O Si O O O O O O O O Si Si Si Si O Si O O O O Si O O Si O Si O Si O O O Si Si Hf O O Hf Hf O O O O Hf O O O O O Hf O Hf O O O O Hf O O Hf O Hf O Hf O O O O O O Hf O O O O Hf Hf Hf O Hf O O Hf O O O Hf O Hf O O O Hf Hf O O Hf O Hf O O O Hf O Hf O O O O Ga O O V O O O V Ga O O V Ga O O O O O O V Ga", "tags": "001010101101101100101000000111100101010101101000101000101111001110101011212122221212212111121121211212122211222212112122112122122122112111121211111111111111111111111111", "positions_angstrom": [[5.346, 7.885, 5.347], [6.791, 5.822, 5.748], [6.598, 8.742, 9.404], [0.037, 2.566, 6.563], [6.163, 5.966, 11.874], [3.437, 4.273, 7.982], [8.466, 4.794, 11.906], [1.665, 0.792, 5.595], [3.629, 8.505, 11.2], [6.32, 0.864, 10.044], [1.586, 2.216, 6.357], [7.219, 5.129, 9.631], [0.317, 8.909, 10.728], [2.336, 8.826, 7.093], [7.236, 10.302, 9.249], [1.831, 3.11, 9.975], [7.77, 0.373, 6.196], [4.191, 5.452, 5.724], [9.325, 4.012, 20.347], [1.474, 7.513, 7.57], [6.285, 3.33, 11.178], [8.383, 5.905, 6.017], [7.542, 0.557, 7.791], [5.347, 9.317, 7.544], [9.937, 8.491, 5.807], [5.214, 8.133, 8.658], [2.143, 9.734, 5.732], [0.268, 3.638, 11.898], [1.077, 6.207, 15.203], [4.991, 8.282, 12.029], [9.939, 10.256, 10.949], [5.153, 6.782, 7.743], [8.458, 3.424, 7.883], [2.867, 4.254, 16.259], [2.932, 2.97, 8.797], [2.086, 1.917, 12.499], [5.375, 6.476, 6.146], [7.688, 8.203, 12.296], [8.534, 5.994, 7.642], [2.43, 7.463, 11.554], [9.028, 3.075, 6.385], [4.947, 1.457, 12.185], [9.836, 4.692, 9.648], [8.937, 9.77, 5.897], [0.138, 6.326, 11.401], [9.098, 7.178, 5.271], [3.725, 9.862, 5.291], [1.899, 6.135, 6.79], [8.699, 10.194, 9.933], [8.52, 4.809, 8.753], [6.257, 7.442, 12.519], [2.922, 4.879, 6.551], [5.168, 9.394, 5.915], [10.449, 7.977, 7.262], [8.759, 8.911, 13.27], [0.84, 8.941, 5.028], [3.984, 8.156, 9.643], [0.223, 1.152, 10.777], [9.392, 10.166, 12.504], [1.154, 2.402, 11.303], [6.382, 10.398, 5.482], [2.355, 1.893, 7.744], [1.05, 7.464, 10.696], [4.263, 2.424, 9.625], [5.402, 2.013, 10.745], [8.192, 1.866, 5.688], [4.26, 3.973, 15.479], [2.261, 3.598, 5.759], [1.455, 7.159, 9.146], [8.988, 4.465, 5.533], [9.96, 4.863, 11.26], [6.998, 4.758, 11.196], [3.896, 2.401, 23.547], [1.475, 7.56, 20.308], [2.608, 4.154, 23.917], [2.923, 2.394, 19.774], [1.231, 4.153, 22.447], [0.109, 9.404, 22.15], [7.889, 5.896, 21.956], [7.883, 9.398, 21.956], [9.937, 7.81, 13.669], [3.893, 9.401, 23.547], [6.907, 7.408, 16.978], [5.362, 5.902, 22.149], [5.047, 7.651, 23.968], [6.758, 4.195, 20.322], [2.635, 9.402, 21.964], [5.514, 0.791, 18.501], [3.766, 7.383, 16.0], [0.3, 7.442, 18.618], [4.511, 5.18, 14.421], [7.853, 7.65, 23.908], [6.795, 0.689, 20.304], [6.822, 2.388, 18.38], [1.23, 7.654, 22.449], [5.013, 0.078, 16.679], [2.602, 0.652, 23.918], [3.253, 9.575, 16.28], [6.002, 9.278, 18.928], [3.899, 5.901, 23.545], [1.477, 0.751, 20.213], [6.482, 4.153, 22.442], [1.515, 2.666, 18.395], [10.294, 7.654, 23.972], [5.049, 4.152, 23.969], [2.605, 7.654, 23.92], [1.949, 6.265, 18.114], [3.649, 8.771, 18.238], [9.142, 9.401, 23.54], [2.639, 5.905, 21.963], [0.111, 2.404, 22.151], [5.358, 9.404, 22.152], [3.972, 0.54, 19.845], [9.144, 2.403, 23.54], [2.543, 9.511, 19.8], [0.405, 0.912, 18.137], [5.045, 0.653, 23.971], [5.513, 6.448, 15.576], [7.852, 0.654, 23.904], [10.292, 0.652, 23.968], [5.594, 4.067, 18.574], [9.733, 7.53, 16.697], [7.855, 4.155, 23.917], [6.612, 7.384, 20.256], [6.475, 0.653, 22.439], [7.885, 2.41, 21.956], [7.917, 9.452, 19.75], [0.114, 5.904, 22.156], [10.296, 4.151, 23.97], [3.06, 9.964, 11.403], [1.228, 0.653, 22.447], [9.143, 5.9, 23.542], [0.79, 9.344, 18.571], [6.183, 7.45, 14.123], [6.478, 7.653, 22.438], [5.441, 4.498, 16.57], [2.942, 5.857, 19.902], [7.14, 1.177, 15.291], [3.989, 7.739, 20.471], [2.637, 2.399, 21.965], [8.274, 5.659, 19.946], [5.359, 2.404, 22.151], [8.246, 2.274, 19.818], [9.267, 0.427, 19.628], [4.742, 6.186, 18.588], [4.34, 2.454, 18.27], [7.758, 10.127, 17.574], [3.391, 0.689, 12.688], [4.045, 4.178, 20.0], [7.909, 5.582, 15.557], [8.26, 0.1, 16.022], [2.162, 0.388, 17.185], [8.291, 9.32, 14.789], [1.386, 8.816, 15.465], [8.2, 6.325, 16.94], [0.176, 3.937, 18.947], [9.578, 2.546, 18.3], [7.381, 5.271, 18.18], [5.131, 7.766, 19.232], [5.299, 0.972, 15.027], [4.457, 2.521, 14.944], [1.518, 4.358, 20.273], [9.053, 7.701, 19.632], [3.882, 10.395, 14.384], [9.84, 5.58, 18.388], [9.831, 0.653, 16.335], [0.246, 7.647, 15.185], [2.531, 6.007, 16.355]]}, "structure_after_r2SCAN": {"cell_angstrom": [10.5, 10.5, 29.0], "elements": "O O O O O O O O Si O Si O O O Si O Si O O Si O Si O O Si Si Si O O O Si O O O Si O Si O O O Si O O O O O O O O Si Si Si Si O Si O O O O Si O O Si O Si O Si O O O Si Si Hf O O Hf Hf O O O O Hf O O O O O Hf O Hf O O O O Hf O O Hf O Hf O Hf O O O O O O Hf O O O O Hf Hf Hf O Hf O O Hf O O O Hf O Hf O O O Hf Hf O O Hf O Hf O O O Hf O Hf O O O O Ga O O V O O O V Ga O O V Ga O O O O O O V Ga", "tags": "001010101101101100101000000111100101010101101000101000101111001110101011212122221212212111121121211212122211222212112122112122122122112111121211111111111111111111111111", "positions_angstrom": [[5.346, 7.885, 5.347], [6.791, 5.822, 5.748], [6.555, 8.788, 9.44], [0.037, 2.566, 6.563], [6.102, 6.104, 11.729], [3.437, 4.273, 7.982], [8.389, 4.887, 11.901], [1.665, 0.792, 5.595], [3.548, 8.577, 11.118], [6.324, 0.936, 10.07], [1.586, 2.216, 6.357], [7.182, 5.069, 9.597], [0.254, 8.954, 10.719], [2.336, 8.826, 7.093], [7.199, 10.344, 9.247], [1.789, 3.19, 9.929], [7.77, 0.373, 6.196], [4.191, 5.452, 5.724], [8.871, 4.12, 20.235], [1.474, 7.513, 7.57], [6.177, 3.407, 11.271], [8.383, 5.905, 6.017], [7.542, 0.557, 7.791], [5.347, 9.317, 7.544], [9.937, 8.491, 5.807], [5.214, 8.133, 8.658], [2.143, 9.734, 5.732], [0.181, 3.674, 11.883], [0.825, 6.348, 15.048], [4.863, 8.416, 12.032], [9.914, 10.327, 10.894], [5.153, 6.782, 7.743], [8.458, 3.424, 7.883], [2.547, 4.4, 16.072], [2.932, 2.97, 8.797], [2.037, 2.015, 12.422], [5.375, 6.476, 6.146], [7.525, 8.41, 12.165], [8.534, 5.994, 7.642], [2.354, 7.577, 11.57], [9.028, 3.075, 6.385], [4.922, 1.421, 12.239], [9.815, 4.742, 9.668], [8.937, 9.77, 5.897], [0.099, 6.375, 11.421], [9.098, 7.178, 5.271], [3.725, 9.862, 5.291], [1.899, 6.135, 6.79], [8.662, 10.236, 9.917], [8.52, 4.809, 8.753], [6.154, 7.562, 12.412], [2.922, 4.879, 6.551], [5.168, 9.394, 5.915], [10.449, 7.977, 7.262], [8.618, 9.058, 13.136], [0.84, 8.941, 5.028], [3.965, 8.109, 9.623], [0.208, 1.209, 10.694], [9.351, 10.298, 12.45], [1.09, 2.487, 11.229], [6.382, 10.398, 5.482], [2.355, 1.893, 7.744], [0.991, 7.512, 10.686], [4.216, 2.423, 9.696], [5.376, 2.045, 10.797], [8.192, 1.866, 5.688], [3.949, 4.092, 15.318], [2.261, 3.598, 5.759], [1.427, 7.182, 9.157], [8.988, 4.465, 5.533], [9.896, 4.928, 11.273], [6.928, 4.822, 11.17], [3.422, 2.519, 23.411], [1.032, 7.666, 20.164], [2.133, 4.272, 23.781], [2.462, 2.513, 19.633], [0.757, 4.271, 22.311], [-0.365, 9.522, 22.014], [7.414, 6.014, 21.82], [7.409, 9.516, 21.82], [9.718, 7.881, 13.516], [3.419, 9.519, 23.412], [6.607, 7.44, 16.815], [4.888, 6.02, 22.013], [4.573, 7.769, 23.832], [6.289, 4.315, 20.201], [2.161, 9.52, 21.828], [5.035, 0.91, 18.409], [3.48, 7.526, 15.864], [-0.136, 7.538, 18.473], [4.263, 5.271, 14.243], [7.379, 7.768, 23.772], [6.336, 0.784, 20.166], [6.366, 2.478, 18.258], [0.756, 7.772, 22.313], [4.662, 0.204, 16.567], [2.128, 0.77, 23.783], [2.908, 9.689, 16.18], [5.609, 9.391, 18.728], [3.425, 6.019, 23.409], [1.011, 0.874, 20.094], [6.008, 4.271, 22.306], [1.063, 2.78, 18.249], [9.819, 7.772, 23.836], [4.575, 4.27, 23.834], [2.131, 7.772, 23.784], [1.563, 6.406, 17.963], [3.269, 8.856, 18.129], [8.667, 9.519, 23.404], [2.164, 6.023, 21.828], [-0.363, 2.522, 22.015], [4.883, 9.522, 22.016], [3.512, 0.653, 19.756], [8.669, 2.52, 23.404], [2.076, 9.65, 19.62], [-0.047, 1.012, 18.038], [4.571, 0.771, 23.836], [5.225, 6.554, 15.396], [7.378, 0.772, 23.769], [9.818, 0.77, 23.833], [5.158, 4.175, 18.444], [9.388, 7.549, 16.532], [7.38, 4.273, 23.782], [6.17, 7.553, 20.14], [6.0, 0.771, 22.304], [7.411, 2.528, 21.821], [7.492, 9.534, 19.587], [-0.36, 6.022, 22.02], [9.822, 4.269, 23.835], [3.009, 10.066, 11.177], [0.754, 0.771, 22.311], [8.669, 6.018, 23.407], [0.258, 9.446, 18.464], [6.116, 7.484, 14.018], [6.003, 7.771, 22.303], [5.075, 4.641, 16.455], [2.503, 5.984, 19.774], [6.825, 1.209, 15.21], [3.545, 7.878, 20.36], [2.163, 2.517, 21.829], [7.834, 5.766, 19.827], [4.885, 2.522, 22.015], [7.786, 2.369, 19.702], [8.818, 0.553, 19.572], [4.332, 6.319, 18.489], [3.885, 2.573, 18.155], [7.581, 10.093, 17.439], [3.257, 0.72, 12.536], [3.578, 4.299, 19.858], [7.593, 5.523, 15.463], [8.001, 0.179, 15.9], [1.853, 0.402, 17.322], [8.141, 9.434, 14.661], [1.033, 8.958, 15.428], [7.873, 6.322, 16.814], [-0.283, 4.027, 18.822], [9.118, 2.636, 18.2], [6.974, 5.331, 18.075], [4.68, 7.908, 19.11], [4.997, 1.056, 14.865], [4.175, 2.616, 14.872], [1.055, 4.485, 20.133], [8.622, 7.775, 19.507], [3.564, 10.466, 14.288], [9.416, 5.667, 18.251], [9.538, 0.839, 16.178], [-0.058, 7.749, 15.066], [2.242, 6.15, 16.236]]}, "run_times": ["melt and quench of 2 cells with the learned potential PET-MAD, 64 runs (168 atoms): 2,579 to 6,578 s each on 4 vCPUs (AMD EPYC, Intel Xeon).", "r²SCAN relaxation, 128 runs (168 atoms): 126 to 1,663 s each on 16 vCPUs (AMD EPYC, Intel Xeon).", "HSE06 single point, 4 runs (168 atoms): 616 to 1,709 s each on 16 vCPUs (AMD EPYC, Intel Xeon)."]}